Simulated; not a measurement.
{"formula": "ScMgIr4", "space_group": "F-43m", "property": "Mössbauer parameters", "of": {"nucleus": "193Ir"}, "method": {"name": "r²SCAN", "program": "dft", "known_error": "These runs use's own PAW data, which differ from the ground state's."}, "notes": ["Spin–orbit coupling is left out, which can move the gradients at and beside Ir. In our tests it moved some heavy elements' by next to nothing, and Bi's in Bi₂Se₃ by over half."], "values": {"sites": {"Ir": {"isomer_shift_mm_per_s": 1.07, "quadrupole_splitting_mm_per_s": -3.2, "Vzz_1e21_V_per_m2": -20.7, "asymmetry": 0, "Vzz_axis": "along ⟨111⟩"}}}, "structure": {"cell": {"a": 7.336}, "sites": [["Sc", "4a", 0, 0, 0], ["Mg", "4c", 0.25, 0.25, 0.25], ["Ir", "16e", 0.6248, 0.6248, 0.6248]], "relaxed_in": "r²SCAN", "starting_structure": "a calculated one from the Alexandria database"}, "ground_state": {"method": "r²SCAN", "program": "dft", "energy_above_hull_meV_per_atom": 56, "magnetic_order": "none"}, "notes_on_the_results": {"notes": ["The parameters are for atoms at rest. Velocities are for the γ ray of 73 keV. The splitting has the sign of eQVzz, for the ground level's tabulated quadrupole moment Q of +751 mb (Stone, IAEA, INDC(NDS)-0833, 2021).", "By Löwdin's projections in the DFT code, Ir's d orbitals hold 8.07 electrons, and dxy + dx²−y² − (dxz + dyz)/2 − dz² is +0.34, with z along the axis of Vzz. These counts move charge from anions to cations, so they compare only between sites with like neighbours, and to about 0.03 electron. A positive imbalance makes Vzz more positive, but uneven p orbitals, which aren't counted, often outweigh it.", "The isomer shift is against Ir metal, from the density at the nucleus by a straight line that is fitted to the measured shifts of 7 sites. So few sites make the known error itself unsure, and five of them are complex ions, which we calculated in salts of our own choice."]}, "run_times": {"this_property": ["r²SCAN single point with electric field gradients (6 atoms, 16×16×16 k-mesh): 39 s on 4 vCPUs (Intel Xeon).", "r²SCAN single point with electric field gradients on a coarser k-mesh as a check (6 atoms, 12×12×12 k-mesh): 27 s on 4 vCPUs (Intel Xeon).", "r²SCAN single point (6 atoms, 1,024 k-points): 12 s on 4 vCPUs (Intel Xeon).", "Together these used 5.2 vCPU-minutes."]}}